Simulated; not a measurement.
{"property": "core-level binding energies and their shifts (XPS)", "surface": "fluorinated anatase TiO₂(101), with 5.2 terminal F and 5.2 bridging F per nm²", "species": "AcOH (acetic acid), adsorbed whole. 1 of its O is bonded to 1 Ti of the surface. It donates 1 hydrogen bond.", "structure_from": "r²SCAN+rVV10 in our DFT code relaxed it, after a search with a learned potential. It's the lowest structure found in which the adsorbate stays whole, and its reactions, which may lead lower, weren't searched for. In that functional it lies at -0.72 eV from the clean slab and the free adsorbate.", "series": ["Core levels after adsorption of AcOH on fluorinated crystalline oxides, changing the oxide"], "slab": "The slab was cut from the bulk crystal, with 4 corrugated layers, of which the lowest is held. Some of the top layer's O were each exchanged for two F, at places that were sought with the learned potential PET-MAD and ranked in r²SCAN+rVV10. Its back has the same ending, which is held too. Here its cell has 24 F, 48 Ti, 86 O, 2 C and 4 H in all, on 1.16 nm², which makes 0.86 of the added species per nm².", "definition": "A binding energy is the energy that takes one electron out of that atom's core shell, with the other electrons relaxed and the nuclei held, as in the main line of an X-ray photoelectron spectrum (XPS). It counts from the clean face's vacuum level, with the substrate's own lines held where they are on the clean face, as spectra are aligned in practice. A measured spectrum counts from the sample's Fermi level, and so lies several eV lower, so it's the distances between the lines here, the substrate's included, that compare with one. A shift is this line less the other, so that a positive one is a higher binding energy. Its initial-state part is the change in the depth of the shell's Kohn–Sham level without a hole, and its final-state part is the rest, which is negative where the hole is better screened. Satellites, multiplets and vibrations are left out.", "method": "Plane-wave PAW DFT in VASP 6.6.1, in r²SCAN, HSE06 and PBEsol, all on that one structure, with a cutoff of 450 eV, real-space projectors, Gaussian smearing of 0.05 eV, the Γ point, and the Coulomb kernel cut off across the vacuum. The PAW files are F, Ti_sv, O, C and H. Each energy is the difference of two self-consistent total energies, with and without the hole (ΔSCF). The hole is spherical and has no spin, and the rest of the core is frozen. The runs have no spin. The electron leaves the slab. Our own classical correction turns the thin slab, with a hole in every cell, into a thick solid with one hole. It treats the hole as a charge in a layered dielectric (after Komsa and Pasquarello, Phys. Rev. Lett. 110, 095505, 2013), whose permittivity is the slab's own answer to a field in r²SCAN. With a hole the bands' fillings are held, with few or no empty bands, so VASP's warnings of too few bands and of their order are expected. The energy is minimised until a step gains under 3 meV, or for at most 16 steps (twice, if those still gain over 30), in PBEsol from the ground state's orbitals, and then in each other functional from the last one's. That aims at the state which grows out of the ground state, though where the hole pulls an empty level down, electrons can drift into it. Charges are Bader's, from critic2, and count the hole's own. They're only a rough guide to a shift, since a hole makes its atom's basin swell, and the border between two atoms of one element moves easily. So a species' gain of Bader electrons overstates what the hole draws from the slab, most of all where its atom is bonded to the surface. A bond here is a distance within about 0.4 Å of the sum of two covalent radii.", "scale": "The calculation gives only differences, so each functional is made to match one measured line of each element, which no shift depends on: O 1s at 539.9 eV in H2O gas (as given by Ozaki et al., 2016); C 1s at 290.84 eV in CH4 gas (as given by Wang and Chong, 2025); Ti 2p3/2 at 453.8 eV from the Fermi level in titanium (as given by the X-Ray Data Booklet), with HSE06 made to match r²SCAN on TiCl4 gas instead. ", "known_errors": "Our lab check was on OH, water and small molecules on oxides, half of them on TiO₂. r²SCAN missed 14 measured shifts between two lines of one element in one sample by 0.30 eV on average, or 11% of their mean size (HSE06 by 0.31 eV and PBEsol by 0.29 eV), and by 1.1 at most, and had the right sign in 14 of the 14 of 0.2 eV or more. It missed 4 distances between lines of unlike elements by 0.34 eV on average, or 0.16% (HSE06 by 0.26 eV and PBEsol by 0.53 eV), and by 0.5 at most. That met our own marks. It had no case like this one, with such a species on this sort of substrate, so these values' errors may be larger. A transition metal's own line in a compound is less sure: r²SCAN missed 6 measured shifts of Ti, Cr, Fe and Co between gases by 0.45 eV on average, or 18% (HSE06 by 0.30 eV). The scale of Ti is set in a metallic crystal, and carries over to other materials less well. On such scales r²SCAN's binding energies of gases were off from measurements by -0.1 to +0.1 eV for Sn, -1.2 to -0.3 eV for Ti, -1.1 to -0.3 eV for Cr, +0.3 to +0.4 eV for Fe and +0.2 to +0.9 eV for Co (at most 0.3%), and no other element was tested. A distance between such a line and another element's has that error too, and shifts between like compounds should be surer. On the molecules by which we chose the PAW files, r²SCAN's shifts differed on average from those of all-electron PySCF, whose whole core relaxes, by 0.03 eV for O (2%; 8 molecules; 0.05 eV in the final-state part alone), 0.05 eV for C (1%; 10 molecules; 0.03 eV in the final-state part alone) and 0.09 eV for Ti (3%; 3 molecules; 0.10 eV in the final-state part alone). In tests on a few insulators and semiconductors, a line moved by 0.03 eV on average and 0.16 at most with the holes twice as far apart, at the same coverage (21 holes, in PBEsol); by 0.03 eV on average and 0.10 at most with a thicker slab (9 holes, in PBEsol); by 0.01 eV on average and 0.08 at most with a finer k-mesh (15 holes, in PBEsol); by 0.03 eV on average and 0.13 at most with a cutoff of 600 eV and exact projectors (9 holes, in r²SCAN). Between our thin slabs of one compound, the distance of the substrate's own lines from each other varies by up to about 0.4 eV (0.7 in SrTiO₃). No shift of a surface species from a free molecule was checked against measurements, and such a one also has the error of the face's vacuum level. The lines are for this coverage, and include the field of the species in the other cells. In three PBEsol tests outside metals, a quarter of the coverage moved a line by 0.14 to 0.37 eV, or 14 to 27% of the species' change to the vacuum level. A line also depends on its structure: bonds 0.02 Å shorter moved one molecule's Hf 4f by 0.22 eV.", "substrate": {"about": "Its own lines are of a hole on one atom near the clean slab's middle, which is only 8 Å under its outermost atoms, moved by their initial-state shifts to the mean of that element's atoms there.", "binding_energy_eV": {"Ti 2p3/2": {"r²SCAN": 465.16, "HSE06": 465.6, "PBEsol": 464.58}, "O 1s": {"r²SCAN": 537.34, "HSE06": 537.54, "PBEsol": 537.26}}, "electronic_permittivity_in_the_slab's_middle_in_r²SCAN": 6.1, "change_of_the_vacuum_level_from_the_clean_face's_in_r²SCAN_eV": -0.98}, "lines": [{"line": "O 1s", "atom": "O1", "which_is": "O in AcOH, bonded to C, and to Ti of the surface", "atoms_like_it_with_itself": 1, "bond_lengths_ang": {"C": [1.24], "surface Ti": [2.14]}, "height_over_the_clean_face's_outermost_heavy_atom_ang": -0.1, "binding_energy_eV": {"r²SCAN": 539.06, "HSE06": 539.17, "PBEsol": 538.98}, "shifts": [{"from": "the substrate's own line", "eV": {"r²SCAN": 1.72, "HSE06": 1.64, "PBEsol": 1.73}, "initial-state_part_in_r²SCAN_eV": 0.08, "final-state_part_in_r²SCAN_eV": 1.64}, {"from": "free AcOH's O bonded to C", "eV": {"r²SCAN": 0.88, "HSE06": 0.98, "PBEsol": 0.73}, "initial-state_part_in_r²SCAN_eV": 2.84, "final-state_part_in_r²SCAN_eV": -1.96}], "in_r²SCAN": {"bader_charge_without_and_with_the_hole_e": [-1.2, -0.71], "species'_gain_of_bader_electrons_with_the_hole": 0.19, "correction_for_the_hole's_images_already_included_eV": 3.62}}, {"line": "C 1s", "atom": "C2", "which_is": "C in AcOH, bonded to 2 O and C", "atoms_like_it_with_itself": 1, "bond_lengths_ang": {"O": [1.24, 1.31], "C": [1.48]}, "height_over_the_clean_face's_outermost_heavy_atom_ang": 1.1, "doubt": "Its energy was slow to settle, probably as electrons drifted into a level that the hole pulls down. So every functional's value may include some or all of that transfer, and a measured line may be split, or lie higher. ", "binding_energy_eV": {"r²SCAN": 295.96, "HSE06": 296.34, "PBEsol": 295.67}, "shifts": [{"from": "free AcOH's C bonded to 2 O and C", "eV": {"r²SCAN": 0.7, "HSE06": 0.87, "PBEsol": 0.51}, "initial-state_part_in_r²SCAN_eV": 2.51, "final-state_part_in_r²SCAN_eV": -1.81}], "in_r²SCAN": {"bader_charge_without_and_with_the_hole_e": [1.57, 0.47], "species'_gain_of_bader_electrons_with_the_hole": 0.22, "correction_for_the_hole's_images_already_included_eV": 3.68}}, {"line": "O 1s", "atom": "O3", "which_is": "O in AcOH, bonded to H and C", "atoms_like_it_with_itself": 1, "bond_lengths_ang": {"H": [0.98], "C": [1.31]}, "hydrogen_bonds": ["donated to F, 1.67 Å from the H"], "height_over_the_clean_face's_outermost_heavy_atom_ang": 1.9, "binding_energy_eV": {"r²SCAN": 540.61, "HSE06": 540.73, "PBEsol": 540.46}, "shifts": [{"from": "the substrate's own line", "eV": {"r²SCAN": 3.27, "HSE06": 3.2, "PBEsol": 3.21}, "initial-state_part_in_r²SCAN_eV": 0.89, "final-state_part_in_r²SCAN_eV": 2.38}, {"from": "free AcOH's O bonded to H and C", "eV": {"r²SCAN": 0.48, "HSE06": 0.59, "PBEsol": 0.32}, "initial-state_part_in_r²SCAN_eV": 2.03, "final-state_part_in_r²SCAN_eV": -1.55}], "in_r²SCAN": {"bader_charge_without_and_with_the_hole_e": [-1.21, -0.71], "species'_gain_of_bader_electrons_with_the_hole": 0.16, "correction_for_the_hole's_images_already_included_eV": 3.77}}, {"line": "C 1s", "atom": "C4", "which_is": "C in AcOH, bonded to 3 H and C", "atoms_like_it_with_itself": 1, "bond_lengths_ang": {"H": [1.09, 1.09, 1.09], "C": [1.48]}, "height_over_the_clean_face's_outermost_heavy_atom_ang": 1.8, "binding_energy_eV": {"r²SCAN": 291.72, "HSE06": 291.84, "PBEsol": 291.59}, "shifts": [{"from": "free AcOH's C bonded to 3 H and C", "eV": {"r²SCAN": 0.15, "HSE06": 0.23, "PBEsol": 0.03}, "initial-state_part_in_r²SCAN_eV": 1.42, "final-state_part_in_r²SCAN_eV": -1.27}], "in_r²SCAN": {"bader_charge_without_and_with_the_hole_e": [0.01, -1.13], "species'_gain_of_bader_electrons_with_the_hole": 0.13, "correction_for_the_hole's_images_already_included_eV": 3.84}}, {"line": "Ti 2p3/2", "atom": "Ti5", "which_is": "surface Ti bonded to 2 F and 4 O, and to O of the species", "atoms_like_it_with_itself": 1, "bond_lengths_ang": {"F": [1.81, 1.98], "O": [1.89, 2.07, 2.09, 2.14], "species O": [2.14]}, "height_over_the_clean_face's_outermost_heavy_atom_ang": -1.5, "doubt": "The functionals differ by over 1 eV, which is far more than usual.", "binding_energy_eV": {"r²SCAN": 465.93, "HSE06": 466.39, "PBEsol": 465.34}, "shifts": [{"from": "the substrate's own line", "eV": {"r²SCAN": 0.77, "HSE06": 0.79, "PBEsol": 0.76}, "initial-state_part_in_r²SCAN_eV": 0.62, "final-state_part_in_r²SCAN_eV": 0.15}], "in_r²SCAN": {"bader_charge_without_and_with_the_hole_e": [2.4, 2.18], "correction_for_the_hole's_images_already_included_eV": 3.29}}], "agreement_of_the_functionals": {"shifts_whose_sign_they_agree_on": 6, "shifts_whose_sign_they_disagree_on": 0, "other_shifts_within_0.1_eV_of_zero_in_one_or_more": 1, "their_mean_span": "0.18 eV, or 16% of the shifts' mean size"}, "clean_face's_top_atoms'_binding_energies_in_r²SCAN_eV": ["Ti bonded to 2 F and 4 O, 1.7 Å deep: 465.72", "O bonded to 3 Ti, 2.0 Å deep: 537.49", "Ti bonded to 5 O and F, 2.8 Å deep: 465.37", "O bonded to 3 Ti, 2.5 Å deep: 537.62", "O bonded to 3 Ti, 3.4 Å deep: 537.31"], "structure": {"about": "In Å, with z along the outward normal. The atoms with lines are numbered, and the rest of the species and the slab's nearest atoms follow.", "cell_ang": [[11.325, 0.0, 0.0], [0.0, 10.247, 0.0], [0.0, 0.0, 28.0]], "atoms": ["O1 0.00 0.00 0.00", "C2 0.27 -0.11 1.21", "O3 -0.23 -1.05 1.96", "C4 1.22 0.82 1.87", "Ti5 -1.22 -1.00 -1.45", "H 2.22 0.41 1.74", "H 1.00 0.88 2.94", "H 1.18 1.79 1.40", "H -0.82 -1.61 1.41", "F -1.66 -1.97 0.01", "O 0.56 -1.40 -1.95", "F -1.90 0.83 -1.11", "O -3.20 -1.32 -1.96", "O -1.32 -2.83 -2.45", "O -1.25 0.08 -3.30", "F 0.52 3.65 0.08", "F 2.44 -1.51 0.05", "F 2.51 0.83 -1.05", "Ti 0.53 -3.21 -2.70", "Ti -3.17 -3.14 -2.68", "Ti -1.42 1.92 -2.70", "Ti 2.50 -1.09 -1.67", "O 0.48 2.21 -2.37"]}, "run_times": ["the ground state of a slab in VASP, in PBEsol and then r²SCAN and then HSE06, with its answer to a field (164 atoms): 5,067 s on 16 vCPUs (AMD EPYC).", "a core hole of a slab in VASP, in PBEsol and then r²SCAN and then HSE06, 5 runs (164 atoms): 2,729 to 3,480 s each on 16 vCPUs (AMD EPYC, Intel Xeon)."]}